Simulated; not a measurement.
{"formula": "AcMn2PaO8", "space_group": "I-4", "property": "magnetic ordering temperature, exchange couplings and magnons", "method": {"name": "r²SCAN+U (U = 1.7 eV on Mn) fit to collinear orders' energies, with a classical Monte Carlo", "program": "The DFT code and UppASD 6.0.2", "known_error": "On oxides and fluorides with a U it was mostly too low, and came within a quarter of the measured ordering temperature for 7 of 9 in our first test but only 1 of 11 in a second, where it gave 0.1 to 2 times the measured one, and it was far too high for a ferromagnetic iodide."}, "notes": ["These values belong to the calculated collinear order, which may well not be the real one, and another order would have others.", "The couplings are from the energies of collinear orders, with the relaxed crystal held. 15 runs were made, in cells of up to 24 atoms. The k-meshes have 30 to 75 points.", "The model leaves out anisotropy, which can hold a collinear order against a small gain.", "The Curie–Weiss temperature is much rougher than an ordering temperature, and can have the wrong sign where couplings compete.", "A coupling's neighbours are the number of such pairs that an atom of its first site has, on average.", "With a U the couplings and magnons may still be too strong. Classical spins order too low, which can hide that in the temperature.", "An element's sites are numbered as they come in the structure.", "The values leave out spin–orbit coupling.", "The remaining notes are on the crystal's structure and ground state.", "Few compounds of Pa have been made, so a missing competing phase is likelier than usual.", "In our tests on oxides, the gap in r²SCAN with a U missed measured ones by 0.5 eV on average, and was about as often too wide as too narrow.", "With spin–orbit coupling a gap in r²SCAN+U is usually too narrow, so it needn't be nearer the real one than the gap without.", "r²SCAN+U can choose the wrong magnetic order, or give one to a crystal that really has none."], "caution": "Some of these results are doubtful; see the notes after them.", "structure": {"cell": {"a": 5.223, "c": 11.815}, "sites": [["Mn", "2a", 0, 0, 0], ["Mn", "2c", 0, 0.5, 0.25], ["Ac", "2b", 0, 0, 0.5], ["Pa", "2d", 0, 0.5, 0.75], ["O", "8g", 0.1305, 0.2427, 0.9238], ["O", "8g", 0.1762, 0.7873, 0.3101]], "relaxed_in": "r²SCAN+U (U = 1.7 eV on Mn)", "starting_structure": "a calculated one from the Alexandria database"}, "values": {"neel_temperature_K": null, "mean_field_temperature_K": null, "curie_weiss_temperature_K": -0.081, "model_keeps_the_order": false, "magnon_bandwidth_meV": null, "mean_spins_with_what_they_induce_μB": {"Mn1": 2.0, "Mn2": 4.0}, "chief_couplings": [{"pair": "Mn1–Mn2", "distance_Å": 3.94, "neighbours": 4, "spins": "half opposed", "J_meV": -0.42}, {"pair": "Mn1–Mn2", "distance_Å": 6.54, "neighbours": 4, "spins": "half opposed", "J_meV": 0.37}, {"pair": "Mn1–Mn1", "distance_Å": 5.22, "neighbours": 4, "spins": "opposed", "J_meV": -0.5}, {"pair": "Mn1–Mn1", "distance_Å": 6.97, "neighbours": 8, "spins": "half opposed", "J_meV": 0.02}, {"pair": "Mn1–Mn1", "distance_Å": 7.39, "neighbours": 4, "spins": "parallel", "J_meV": 0.04}, {"pair": "Mn2–Mn2", "distance_Å": 5.22, "neighbours": 4, "spins": "opposed", "J_meV": -0.3}, {"pair": "Mn2–Mn2", "distance_Å": 6.97, "neighbours": 8, "spins": "half opposed", "J_meV": -0.01}, {"pair": "Mn2–Mn2", "distance_Å": 7.39, "neighbours": 4, "spins": "parallel", "J_meV": 0.47}]}, "ground_state": {"method": "r²SCAN+U", "program": "dft", "energy_above_hull_meV_per_atom": 203, "magnetic_order": "antiferromagnetic"}, "notes_on_the_results": {"notes": ["They are fitted to E = −Σ J e·e over pairs of unit vectors, so a positive J favours parallel spins. There are 8 couplings, out to 7.4 Å, which take in those of longer bonds. The fit has no separate term for one bond within that reach, at 6.54 Å, so its coupling is either missing or taken in by others. The fit misses the energies by 0.00 meV per spin, where those energies span 2.6 meV per spin.", "All of one atom's couplings add up to: Mn1 +2.18, Mn2 +3.06 meV. In such a sum each counts as positive where it favours this order. In the model, parallel spins lie 1.7 meV per spin above this order, with the structure held.", "Cooled in UppASD, the model ends in a spiral or canted state, 0.29 meV per spin below this order. That gain is 18.3% of the cooled state's energy. In that state the Mn1–Mn2 pairs at 3.94 Å that are parallel in this order have a mean cosine of −0.19, and the Mn1–Mn2 pairs at 6.54 Å that are opposed in this order have a mean cosine of +0.57.", "In a classical Monte Carlo (UppASD) the cooled state orders at 7.0 K, against 12 K in mean field. Since that state isn't the collinear order that was calculated, neither of its temperatures is given as a value.", "With the same couplings, quantum spins that all had one S would have mean-field and Curie–Weiss temperatures (S + 1)/S times as large as these classical ones. But the model's moments differ in size, and if the real spins do too, no such factor holds."]}, "run_times": {"this_property": ["r²SCAN+U single point, 10 runs (24 atoms, spin-polarised): from 33 s (30 k-points) to 85 s (36 k-points) on 16 vCPUs (Intel Xeon), summing to 8.8 min.", "r²SCAN+U single point, 5 runs (spin-polarised): from 59 s (12 atoms, 75 k-points) to 2.3 min (24 atoms, 36 k-points) on 4 vCPUs (Intel Xeon), summing to 8.0 min.", "UppASD, classical Heisenberg Monte Carlo temperature scan with the model's ground state (4 spins and 48 couplings per cell, supercells of some thousands of spins): 3.2 min on 16 vCPUs (AMD EPYC).", "Together these used 3.7 vCPU-hours."]}}